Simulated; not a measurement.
{"material": "amorphous Al₀.₉Si₀.₁N₁.₀₃ on 4H-SiC", "family": "amorphous insulators on GaN and silicon carbide", "design": {"channel": "4H-SiC", "host": "Al", "guest": "Si", "share": 0.1, "nitrogen": 1}, "what": "one cell of amorphous Al₀.₉Si₀.₁N₁.₀₃", "formula": "Al59N67Si6", "method": "Quenched from the melt with the learned potential PET-MAD, which also gave the vibrations, and relaxed with its cell in r²SCAN (our DFT code). The gap with vibrations is from one snapshot, so its difference from the gap at rest is noisy. A gap is at Γ. It passes over one filled level for every 20 anions, and up to as many empty ones that are spread over fewer than ten atoms. Our DFT code is version 0.2.0, and VASP is version 6.6.1, in our patched build r10. PET-MAD gives forces in two ways, as the gradient of its energy and by a quicker direct prediction, which needn't agree with it. This cell was quenched with the gradient, and the glasses in the method's own check against measurements with the direct forces. The optical permittivity is from r²SCAN in VASP.", "check_against_measurements": {"summary": "Barriers for holes were compared with 18 photoemission values from three groups, mostly of simple oxides on GaN. A change of insulator within one group's values was 0.63 eV off, against 1.03 eV for predicting no change, but among the metal oxides alone it was hardly better than predicting no change. Barriers for electrons failed the same check (1.6 eV off, no better than no change), and oxynitrides, the interface's own dipole and the other properties are unchecked.", "properties": {"barrier for holes": {"bar": "missed, with an error in a change of 0.63 eV, where 0.5 was allowed and predicting no change gives 1.03", "least_change_taken_as_resolved": "0.65 eV"}}, "failed": {"barrier for electrons": "an error in a change of 1.63 eV, against a bar of 0.50 and 1.60 for predicting no change"}}, "known_limit": "Against 12 measured cases on GaN and SiC, ten of this method's conduction edges were within about 0.8 eV, as often high as low. MgO's was about 3 eV too low, and that of an oxide of Al and Ti 1.5 eV too high. So a change in the barrier for electrons between insulators was no better than predicting none.", "caveats": ["By our own rule, a cell is partly crystallised if its cations' strongest Bragg peak is over half a perfect crystal's. Glassy ones have 0.15 to 0.4 of it, and some lie between.", "The hybrid's gaps of these glasses can miss those of real films by about 2 eV either way. Silica's is 9.9 eV against a measured 8.9 (Afanas'ev and Stesmans, 2000), and MgO's barriers on GaN are 2.3 eV for holes and 0.1 for electrons, against a measured 1.2 and 2.8 (Supardan and colleagues, 2019)."], "quench_ps": 13.8, "partly_crystallised": false, "density_g_cm3": 3.096, "optical_permittivity_zz": 4.482, "gap_ev": {"r2scan": 3.248, "hse06": 3.986, "dielectric_dependent_pbe0": 4.513, "dielectric_dependent_pbe0_with_vibrations": 4.438}, "cations": {"Al": {"anions_around": 4.068, "median_bond_angstrom": 1.904}, "Si": {"anions_around": 4.0, "median_bond_angstrom": 1.753}}, "largest_force_left_ev_angstrom": 0.053, "structure_from_learned_potential": {"lattice_angstrom": [[11.321, 0.0, 0.0], [0.0, 11.321, 0.0], [0.0, 0.0, 11.321]], "sites_fractional": [["Al", 0.4254, 0.1883, 0.3559], ["Si", 0.1958, 0.0042, 0.1594], ["Al", 0.0453, 0.9548, 0.3939], ["Al", 0.172, 0.6695, 0.8069], ["N", 0.4408, 0.3557, 0.3361], ["N", 0.5818, 0.6895, 0.7491], ["Al", 0.3332, 0.3123, 0.9638], ["N", 0.1485, 0.9469, 0.5242], ["N", 0.1898, 0.1601, 0.1698], ["N", 0.6619, 0.7909, 0.0121], ["Al", 0.259, 0.8168, 0.5028], ["Al", 0.7986, 0.9222, 0.2724], ["Al", 0.5341, 0.4302, 0.4597], ["N", 0.3909, 0.8116, 0.3818], ["Si", 0.1113, 0.9194, 0.6666], ["N", 0.49, 0.3412, 0.0034], ["Al", 0.98, 0.3936, 0.6284], ["Al", 0.6384, 0.7834, 0.1798], ["N", 0.5103, 0.0736, 0.4534], ["N", 0.7151, 0.1746, 0.3255], ["Al", 0.1329, 0.9137, 0.8977], ["Al", 0.6133, 0.2317, 0.9567], ["Al", 0.3189, 0.4142, 0.7276], ["N", 0.4814, 0.59, 0.5056], ["Al", 0.1353, 0.4439, 0.9714], ["Al", 0.846, 0.9784, 0.5779], ["Al", 0.6741, 0.8133, 0.6953], ["N", 0.8247, 0.8289, 0.639], ["N", 0.8469, 0.656, 0.8309], ["N", 0.5867, 0.0761, 0.019], ["Al", 0.7155, 0.4471, 0.05], ["Al", 0.7789, 0.6721, 0.9833], ["N", 0.0678, 0.7758, 0.7016], ["N", 0.4709, 0.1634, 0.201], ["Al", 0.7061, 0.1023, 0.7546], ["N", 0.2044, 0.3595, 0.8505], ["N", 0.0859, 0.2616, 0.6344], ["N", 0.9492, 0.7721, 0.0815], ["N", 0.1459, 0.3458, 0.325], ["Al", 0.1716, 0.1763, 0.3364], ["N", 0.2698, 0.4321, 0.5382], ["N", 0.8992, 0.3867, 0.4936], ["N", 0.3059, 0.5568, 0.2956], ["N", 0.7246, 0.4695, 0.6537], ["N", 0.8155, 0.5635, 0.1242], ["Al", 0.0007, 0.6731, 0.5645], ["Al", 0.8773, 0.14, 0.301], ["Al", 0.1628, 0.3257, 0.1657], ["N", 0.8761, 0.0407, 0.1671], ["N", 0.5519, 0.2892, 0.5499], ["Al", 0.9674, 0.5413, 0.8094], ["Al", 0.5983, 0.3615, 0.6923], ["Al", 0.2924, 0.4175, 0.3769], ["N", 0.3668, 0.7912, 0.627], ["Al", 0.2344, 0.2823, 0.5666], ["Al", 0.8977, 0.249, 0.0871], ["Al", 0.7324, 0.3368, 0.3004], ["N", 0.2635, 0.42, 0.0781], ["N", 0.88, 0.9293, 0.4192], ["Al", 0.1964, 0.5653, 0.5852], ["N", 0.9504, 0.3712, 0.7956], ["Al", 0.5959, 0.9343, 0.9294], ["N", 0.837, 0.1294, 0.8374], ["N", 0.1083, 0.9896, 0.0395], ["N", 0.6919, 0.4656, 0.4005], ["Al", 0.0664, 0.1173, 0.5597], ["Al", 0.4213, 0.075, 0.0673], ["N", 0.3357, 0.9407, 0.1244], ["N", 0.7897, 0.7574, 0.269], ["N", 0.3304, 0.2465, 0.6904], ["Al", 0.6199, 0.0878, 0.1928], ["Al", 0.4414, 0.6055, 0.6864], ["N", 0.6392, 0.4064, 0.1852], ["Al", 0.1597, 0.6346, 0.3045], ["Al", 0.1607, 0.1372, 0.9943], ["N", 0.891, 0.3144, 0.2467], ["N", 0.4377, 0.0388, 0.6897], ["N", 0.281, 0.5837, 0.7242], ["N", 0.2866, 0.1784, 0.4511], ["N", 0.0692, 0.1552, 0.865], ["N", 0.476, 0.4565, 0.7627], ["Al", 0.7894, 0.7789, 0.4708], ["Al", 0.4956, 0.3304, 0.1779], ["N", 0.8545, 0.6346, 0.4978], ["Al", 0.8129, 0.2867, 0.8431], ["N", 0.0152, 0.591, 0.2394], ["Al", 0.6477, 0.1699, 0.4769], ["Al", 0.5746, 0.9917, 0.6115], ["N", 0.63, 0.9348, 0.253], ["Al", 0.9153, 0.7979, 0.7727], ["Al", 0.4871, 0.7507, 0.5305], ["Al", 0.9491, 0.4616, 0.1681], ["Si", 0.8995, 0.6825, 0.1939], ["Al", 0.3209, 0.1136, 0.7832], ["N", 0.6462, 0.9504, 0.7745], ["N", 0.6586, 0.5442, 0.9316], ["Al", 0.9508, 0.9354, 0.0529], ["Al", 0.425, 0.164, 0.5821], ["N", 0.1595, 0.9337, 0.2843], ["Al", 0.5309, 0.9247, 0.3839], ["Al", 0.5007, 0.4895, 0.9255], ["Al", 0.4343, 0.6404, 0.3488], ["N", 0.1502, 0.6855, 0.4685], ["N", 0.4196, 0.6239, 0.9974], ["N", 0.616, 0.8481, 0.5181], ["Si", 0.792, 0.497, 0.5158], ["Al", 0.2934, 0.8384, 0.2482], ["Si", 0.0842, 0.2838, 0.7914], ["N", 0.6496, 0.2518, 0.799], ["Al", 0.6649, 0.552, 0.2604], ["N", 0.9616, 0.9213, 0.8802], ["N", 0.0302, 0.3521, 0.0664], ["N", 0.0424, 0.5427, 0.657], ["N", 0.1996, 0.7758, 0.9267], ["N", 0.2176, 0.9715, 0.7675], ["Al", 0.326, 0.5713, 0.1275], ["N", 0.0766, 0.5833, 0.9247], ["N", 0.3201, 0.1474, 0.9506], ["N", 0.2271, 0.7131, 0.1552], ["Al", 0.3773, 0.8941, 0.7506], ["N", 0.0179, 0.1403, 0.4006], ["N", 0.4469, 0.8574, 0.901], ["Al", 0.5394, 0.7147, 0.9193], ["Al", 0.0995, 0.7059, 0.0403], ["Al", 0.9931, 0.3312, 0.3801], ["N", 0.9871, 0.022, 0.6653], ["N", 0.7709, 0.3015, 0.0031], ["Al", 0.3373, 0.7919, 0.0076], ["Al", 0.7045, 0.5781, 0.7724], ["N", 0.721, 0.0822, 0.5905], ["N", 0.5528, 0.6629, 0.2434], ["Si", 0.9591, 0.0596, 0.8147]]}, "structure_after_r2scan": {"lattice_angstrom": [[11.275, -0.065, 0.068], [-0.065, 11.411, -0.073], [0.068, -0.073, 11.251]], "sites_fractional": [["Al", 0.4244, 0.189, 0.3568], ["Si", 0.1957, 0.0049, 0.1594], ["Al", 0.0428, 0.9546, 0.3928], ["Al", 0.1742, 0.6711, 0.8047], ["N", 0.4395, 0.3559, 0.336], ["N", 0.583, 0.6885, 0.7508], ["Al", 0.3347, 0.3124, 0.9606], ["N", 0.1468, 0.9455, 0.5225], ["N", 0.1862, 0.1612, 0.1684], ["N", 0.662, 0.7903, 0.0119], ["Al", 0.2572, 0.8168, 0.503], ["Al", 0.7975, 0.9199, 0.2779], ["Al", 0.5346, 0.4302, 0.4588], ["N", 0.3897, 0.8104, 0.3804], ["Si", 0.11, 0.9202, 0.6661], ["N", 0.4914, 0.3413, 0.0028], ["Al", 0.9829, 0.3932, 0.6287], ["Al", 0.6381, 0.7816, 0.1812], ["N", 0.5087, 0.074, 0.4538], ["N", 0.7142, 0.1742, 0.3217], ["Al", 0.1305, 0.9118, 0.8975], ["Al", 0.6136, 0.2315, 0.9565], ["Al", 0.3183, 0.4144, 0.7255], ["N", 0.4798, 0.5909, 0.5058], ["Al", 0.1393, 0.4477, 0.9706], ["Al", 0.8442, 0.9767, 0.581], ["Al", 0.6692, 0.8147, 0.6926], ["N", 0.8217, 0.8282, 0.6411], ["N", 0.8498, 0.6551, 0.8319], ["N", 0.5881, 0.0764, 0.0195], ["Al", 0.7157, 0.4464, 0.0483], ["Al", 0.778, 0.6707, 0.9838], ["N", 0.0669, 0.7765, 0.7005], ["N", 0.4708, 0.1632, 0.2013], ["Al", 0.7034, 0.1028, 0.7533], ["N", 0.2044, 0.3593, 0.8495], ["N", 0.0845, 0.2593, 0.6353], ["N", 0.9504, 0.7702, 0.0816], ["N", 0.1451, 0.3466, 0.3249], ["Al", 0.1697, 0.1799, 0.335], ["N", 0.2701, 0.4292, 0.5401], ["N", 0.8998, 0.3856, 0.4953], ["N", 0.305, 0.5561, 0.2944], ["N", 0.724, 0.4707, 0.6529], ["N", 0.8145, 0.5635, 0.1279], ["Al", 0.0058, 0.6701, 0.5656], ["Al", 0.8763, 0.1405, 0.2941], ["Al", 0.1638, 0.3282, 0.1644], ["N", 0.8756, 0.0283, 0.1735], ["N", 0.5522, 0.2892, 0.5479], ["Al", 0.9693, 0.5413, 0.8105], ["Al", 0.5989, 0.3612, 0.6916], ["Al", 0.292, 0.4189, 0.3771], ["N", 0.3624, 0.7956, 0.6277], ["Al", 0.2351, 0.2797, 0.5668], ["Al", 0.9019, 0.2646, 0.0807], ["Al", 0.7315, 0.3357, 0.2984], ["N", 0.2665, 0.4206, 0.0762], ["N", 0.8806, 0.9239, 0.4235], ["Al", 0.201, 0.5642, 0.5854], ["N", 0.9504, 0.3716, 0.7955], ["Al", 0.5968, 0.9348, 0.9297], ["N", 0.8348, 0.1294, 0.8345], ["N", 0.1083, 0.9887, 0.0396], ["N", 0.6944, 0.4656, 0.3995], ["Al", 0.0644, 0.1163, 0.5589], ["Al", 0.4214, 0.0766, 0.0658], ["N", 0.3358, 0.9428, 0.1241], ["N", 0.789, 0.7565, 0.2733], ["N", 0.3296, 0.2464, 0.6904], ["Al", 0.6189, 0.0855, 0.1944], ["Al", 0.4465, 0.6015, 0.6868], ["N", 0.6402, 0.4043, 0.1844], ["Al", 0.1614, 0.635, 0.3054], ["Al", 0.161, 0.1348, 0.9946], ["N", 0.8916, 0.3149, 0.2459], ["N", 0.437, 0.0411, 0.6912], ["N", 0.2847, 0.5838, 0.7244], ["N", 0.2837, 0.1764, 0.4489], ["N", 0.0647, 0.1581, 0.8704], ["N", 0.4765, 0.4546, 0.7624], ["Al", 0.7955, 0.7757, 0.471], ["Al", 0.4958, 0.3293, 0.1776], ["N", 0.8591, 0.6332, 0.4989], ["Al", 0.8123, 0.2858, 0.8394], ["N", 0.0152, 0.5965, 0.2422], ["Al", 0.648, 0.1692, 0.4758], ["Al", 0.5728, 0.9922, 0.6115], ["N", 0.629, 0.933, 0.2545], ["Al", 0.9137, 0.7974, 0.7725], ["Al", 0.4816, 0.7518, 0.5305], ["Al", 0.95, 0.4665, 0.174], ["Si", 0.8993, 0.684, 0.1956], ["Al", 0.3186, 0.1144, 0.7823], ["N", 0.6428, 0.9518, 0.7727], ["N", 0.6622, 0.5422, 0.9314], ["Al", 0.9504, 0.9323, 0.0561], ["Al", 0.4276, 0.165, 0.5842], ["N", 0.1576, 0.9326, 0.2824], ["Al", 0.5294, 0.924, 0.3859], ["Al", 0.5035, 0.4892, 0.9253], ["Al", 0.434, 0.6395, 0.3476], ["N", 0.1533, 0.6826, 0.47], ["N", 0.4204, 0.6237, 0.9948], ["N", 0.6115, 0.8488, 0.5204], ["Si", 0.7942, 0.4966, 0.5155], ["Al", 0.2928, 0.8406, 0.2478], ["Si", 0.0826, 0.2836, 0.793], ["N", 0.6496, 0.2521, 0.7968], ["Al", 0.6682, 0.5505, 0.2586], ["N", 0.9589, 0.9216, 0.8819], ["N", 0.0322, 0.3637, 0.0684], ["N", 0.0454, 0.5418, 0.6574], ["N", 0.1996, 0.7778, 0.9254], ["N", 0.2152, 0.973, 0.7684], ["Al", 0.3281, 0.5716, 0.1258], ["N", 0.0802, 0.5841, 0.9237], ["N", 0.3202, 0.1486, 0.9501], ["N", 0.2303, 0.7134, 0.154], ["Al", 0.3761, 0.897, 0.7527], ["N", 0.0153, 0.1405, 0.3992], ["N", 0.4469, 0.8584, 0.9023], ["Al", 0.5375, 0.7172, 0.9182], ["Al", 0.1008, 0.7057, 0.0401], ["Al", 0.992, 0.3267, 0.381], ["N", 0.9871, 0.0212, 0.6672], ["N", 0.7721, 0.3028, 0.0003], ["Al", 0.3356, 0.7932, 0.0088], ["Al", 0.707, 0.5794, 0.7721], ["N", 0.7203, 0.0822, 0.5886], ["N", 0.5545, 0.6584, 0.2424], ["Si", 0.9568, 0.0591, 0.8177]]}, "run_times": ["r²SCAN and HSE06 on the channel's crystal in our DFT code (8 atoms): 8 s on 16 vCPUs (Intel Xeon).", "melt and quench of the insulator on the channel with PET-MAD, 10 runs (308 atoms): 594 to 1,898 s each on 16 vCPUs (AMD EPYC, Intel Xeon).", "r²SCAN relaxation of the stack in our DFT code, 10 runs (404 atoms): 124 to 900 s each on 16 vCPUs (AMD EPYC, Intel Xeon).", "melt, quench and vibrations of the glass with PET-MAD, on its energy's gradient, 6 runs (132 atoms): 6,051 to 6,151 s each on 4 vCPUs (AMD EPYC).", "r²SCAN relaxation of the glass in our DFT code, 6 runs (132 atoms): 72 to 266 s each on 16 vCPUs (AMD EPYC, Intel Xeon).", "levels of the glass in our DFT code, once with HSE06 and twice with dielectric-dependent PBE0, 6 runs (132 atoms): 98 to 280 s each on 16 vCPUs (AMD EPYC, Intel Xeon)."]}